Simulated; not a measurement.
{"step": "SiFI2* → SiFI* + I*", "face": "CoSi₂(111)", "about": "Part of a network of reactions for the thermal atomic layer deposition of CoSi2 on itself. The slab was cut from the crystal at rev-vdW-DF2's lattice (a = 5.349 Å), and is 10.7 Å thick, with its lowest 50% of atoms held and Si outermost. In rev-vdW-DF2 it had the lowest surface energy of 18 endings of 9 low-index faces that aren't polar, each in its smallest cell, at chemical potentials midway between those of the film's equilibria with its two neighbouring solids. In rev-vdW-DF2's tests of this slab with Cl, CO and an adatom, a finer k-mesh than the energies' moved an energy of adsorption by up to 0.02 eV (1.6%), a wider cell (where the site was the same) by 0.01 eV (1.2%), and more held layers by 0.09 eV (7.5%), where the percentages are of those energies' mean size.", "method": "Plane-wave PAW DFT in our DFT code. rev-vdW-DF2 made the structures and vibrations, from starts that learned potentials proposed, and r²SCAN+rVV10, optB88-vdW and RPBE are single points on those structures. optB88-vdW is close kin to rev-vdW-DF2, so their agreement shows little, and RPBE has no dispersion, so it binds large fragments too weakly. A star marks what is adsorbed. Each fragment is alone in its cell on a clean face, where a film that grows is crowded and rough. Energies are electronic, with no zero-point energy unless they say so. The slab is Co36Si72, with its lowest 54 atoms held, in a cell of 1.12 nm² by 27.5 Å, with a dipole correction. Its k-mesh is 2×2 shifted for structures and 3×3 shifted for energies, which are extrapolated from a Gaussian smearing of 0.2 eV. Each energy had a search for lower electronic states. rev-vdW-DF2's also tested for a magnet, and the other methods have spin only where it found one. Wavenumbers are with the slab held still, so by the reduced mass the stretch of a bond to one of its atoms is too low, by up to about half where that atom is much the lighter. Reactants and products are each at their lowest found, and apart, from runs that aren't among those timed here. Atoms count as bonded within 1.22 times the sum of their covalent radii plus 0.1 Å, and hollows of different stacking aren't told apart.", "search": "The learned potential PET-MAD began 18 scans and 40 guesses with the bonds half made, and refined the lowest, which it also tried at 24 other places. Another learned potential climbed from 32 copies of the lowest tops. DFT tried 4 of the lowest paths, and a lower one may exist. Moves between sites and conformers are taken to be faster than the step. One calculator jumped between all these structures, which is the likely cause of any warning on its trajectory's energy.", "known_errors": ["Against 15 barriers of small molecules on Ru, Rh, Ir and NiAl, derived from measurements (three are those of functionals that match molecular beams, one of them RPBE), the mean absolute error was 0.41 eV (46% of the mean size) in rev-vdW-DF2, 0.50 (55%) in r²SCAN+rVV10, 0.35 (39%) in optB88-vdW and 0.16 (18%) in RPBE. On average rev-vdW-DF2 put the 7 from the gas 0.56 eV (77%) too low, the 5 splittings on the surface 0.29 eV (31%) too low and the 3 recombinations 0.28 eV (22%) too high. In rev-vdW-DF2, 29 differences between them of over 0.2 eV (0.87 on average) were 58% off, and 86% had the right sign. So rev-vdW-DF2 missed our pass mark (0.2 eV and 25%, with differences under 50% off and 85% right in sign). RPBE met it. Trends between faces are barely tested. No measured case had a halogen, a precursor or a large ligand, or was on Mo or a silicide.", "A random 162 steps were searched again on PET-MAD alone, about three times as hard and from another seed. In rev-vdW-DF2 its top was over 0.1 eV lower (about 14% of a typical barrier) in 24, and that much higher in 11. Only 10 of the lower ones were converged saddles that lead to the products, and those were at most 0.5 eV lower.", "As a test of the program alone, VASP made r²SCAN+rVV10 single points on the same structures for 1099 steps of smaller fragments without spin. Its barriers differed from our DFT code's by a mean 0.004 eV (0.6% of their mean size), and by at most 0.03."], "outcome": "The top is a saddle that was converged on DFT's forces, with a negative curvature along its mode. DFT relaxations from its two sides gave the structures before and after it. Those could stop at 0.05 eV/Å, so either may be a shelf and no true minimum.", "top_above_the_reactants_eV": {"rev-vdW-DF2": 0.02, "r²SCAN+rVV10": -0.07, "optB88-vdW": 0.05, "RPBE": 0.06, "range": "0.13 eV, of values near zero (0.12 eV without RPBE)"}, "reaction_energy_eV": {"rev-vdW-DF2": -0.34, "r²SCAN+rVV10": -0.5, "optB88-vdW": -0.29, "RPBE": -0.34, "range": "0.21 eV, 57% of their mean size (0.21 eV without RPBE)", "signs": "agree"}, "rates": {"about": "By transition-state theory, at kT/h over the highest in free energy of the top and the two sides, with no tunnelling, diffusion or count of equivalent paths. Where two fragments meet, a constant is per site, and is to be multiplied by both coverages. The adsorbate's atoms vibrate harmonically on a rigid slab, with imaginary modes and those under 50 cm⁻¹ raised to that, which understates the entropy of what is loosely bound.", "°C": [200, 300, 400], "forward": {"rev-vdW-DF2_zero_point_change_to_the_top_eV": -0.01, "rev-vdW-DF2_prefactor_over_the_top_at_300_°C_per_s": "1.8e+12", "log10_rate_constant_per_s": {"rev-vdW-DF2": [12.1, 12.1, 12.1], "r²SCAN+rVV10": [13.0, 12.9, 12.8], "optB88-vdW": [11.7, 11.8, 11.9], "RPBE": [11.7, 11.8, 11.9], "range": [1.3, 1.1, 0.9], "range_without_RPBE": [1.3, 1.1, 0.9]}}, "backward": {"rev-vdW-DF2_zero_point_change_to_the_top_eV": 0.0, "rev-vdW-DF2_prefactor_over_the_top_at_300_°C_per_s": "1.3e+12", "log10_rate_constant_per_s": {"rev-vdW-DF2": [8.3, 8.9, 9.4], "r²SCAN+rVV10": [7.5, 8.3, 8.9], "optB88-vdW": [8.5, 9.1, 9.6], "RPBE": [7.9, 8.7, 9.2], "range": [1.0, 0.8, 0.7], "range_without_RPBE": [1.0, 0.8, 0.7]}}}, "in_rev-vdW-DF2": {"apart": {"SiFI2*": "Si to 1 Co and 2 Si; I to 1 Si", "SiFI*": "Si to 1 Co and 1 Si", "I*": "I to 1 Co and 1 Si"}, "along_the_path": {"before": {"eV_against_the_top_on_the_structures_mesh": -0.03, "parting_Si2–I3_Å": 2.6, "bonded": "Si to 1 Co and 2 Si; I to 1 Si"}, "top": {"eV_against_the_top_on_the_structures_mesh": 0.0, "parting_Si2–I3_Å": 2.71, "bonded": "Si to 1 Co and 2 Si; I to 1 Si"}, "after": {"eV_against_the_top_on_the_structures_mesh": -0.37, "parting_Si2–I3_Å": 3.86, "bonded": "Si to 1 Co and 1 Si; I to 1 Co and 1 Si"}}, "at_the_top": {"bonds_to_the_slab_Å": {"Si2–Co(s)": [2.2], "Si2–Si(s)": [2.76, 2.9], "I3–Si(s)": [2.87]}, "own_bonds_Å": {"F1–Si2": 1.62, "Si2–I3": 2.71, "Si2–I4": 2.5}, "bader_charge_e": -0.08, "bader_charges_e": {"F1": -0.87, "Si2": 1.51, "I3": -0.3, "I4": -0.42}, "work_function_eV": {"clean": 5.15, "with_it": 5.09}, "d_band_centre_of_the_bonded_atoms_when_clean_eV": -1.26, "largest_move_of_a_slab_atom_Å": 0.24, "wavenumbers_cm-1": "20i 17 25 50 68 88 164 177 190 241 385 802", "structure_Å": "F1 0.00 0.00 2.59; Si2 0.97 -0.99 1.75; I3 -0.40 -3.21 2.52; I4 2.97 -1.13 3.25; Co(s) 1.15 -0.96 -0.44; Si(s) 1.17 1.30 0.00; Si(s) -0.81 -2.06 -0.08"}}, "notes": ["In r²SCAN+rVV10 the top lies below the reactants or the products, so the barrier is only the rise to the higher of those."], "run_times": ["a search for a fragment's poses with the learned potential PET-MAD (112 atoms): 721 s on 16 vCPUs (AMD EPYC).", "a search for a step's saddles with the learned potential PET-MAD (112 atoms): 1,416 s on 16 vCPUs (AMD EPYC).", "rev-vdW-DF2 search for a saddle and its ends in our DFT code, with the learned potential PET-MAD choosing the steps, 2 runs (112 atoms): 532 to 1,100 s each on 16 vCPUs (AMD EPYC).", "rev-vdW-DF2 relaxation of a slab in our DFT code (108 atoms): 32 s on 16 vCPUs (AMD EPYC).", "rev-vdW-DF2 single point on a slab in our DFT code, with a search for lower electronic states, 3 runs (108 to 112 atoms): 19 to 749 s each on 16 vCPUs (AMD EPYC, Intel Xeon).", "r²SCAN+rVV10 single point on a slab in our DFT code, with a search for lower electronic states, 2 runs (108 to 112 atoms): 115 to 258 s each on 16 vCPUs (AMD EPYC).", "optB88-vdW single point on a slab in our DFT code, with a search for lower electronic states, 2 runs (108 to 112 atoms): 45 to 49 s each on 16 vCPUs (AMD EPYC).", "RPBE single point on a slab in our DFT code, with a search for lower electronic states, 2 runs (108 to 112 atoms): 34 to 59 s each on 16 vCPUs (AMD EPYC).", "searches for saddles and their ends with a learned potential, and not DFT (112 atoms): 21 s on one shared H100.", "rev-vdW-DF2 force constants of an adsorbate by finite differences in our DFT code (112 atoms): 712 s on 16 vCPUs (AMD EPYC)."]}